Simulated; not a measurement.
{"material": "amorphous SiO₂/largely crystalline HfO₂ with an oxide layer of 50% In and 50% Li, at 3.6×10¹⁴ cations/cm²", "family": "thinner and thicker dipole layers between amorphous silica and largely crystalline hafnia", "design": {"dopant": "Li", "codopant": "In", "share": 50, "cations": 4}, "added_cations_1e14_per_cm2": {"In": 1.81, "Li": 1.81}, "method": "Learned potentials made this structure. NEP89 quenched the two films, and PET-MAD relaxed them, and then, with every mass set to 25 u, melted the middle of the stack at 5000 K, held it at 3200 K for 4.5 ps, cooled it to 1400 K in 9 ps and then to 100 K, and relaxed it. r²SCAN at 500 eV (PAW, Γ point, dipole correction) then relaxed it for up to 12 steps, towards 0.12 eV/Å. Atoms tagged 0 stayed where the potentials put them, and those tagged 2 moved as one body. The undoped stacks' and crystalline oxides' values were calculated beforehand in the DFT code, with the same PAW files. A threshold shift is the vacuum step of a blank, which is the same stack with a layer of HfO₂, less this stack's. The blank's layer has as many cations as this one. What HSE06 adds to the blank is taken from a blank with eight. No cell was tested for whether bonds still join the silica to the hafnia.", "check_against_measurements": "At this dose the method failed its check. With La, Al and Y, mean shifts from the blank were 0.165 V off, where predicting no shift gives 0.166, though the three came out in the measured order. From the stack with no layer, which wasn't the check's zero, they were 0.05 V off. The measured values were interpolated or scaled from other doses, and the other elements and quantities are unchecked at this one. No measured shift was compared for In. No measured shift was compared for Li.", "limits": "There is no silicon channel, gate metal or fixed charge, and the layer was put at the interface by hand. The potentials have no explicit long-range electrostatics. PET-MAD's energies favour large dipoles more than r²SCAN's do, so it probably exaggerates differences between layers. The slab's free faces can set its gap. The melt's height is fixed by an assumed volume for each oxide, which the added thickness mostly repeats.", "note": "This is one small glass. Its step scatters from glass to glass by 0.6 to 1.2 V, depending on the layer, so only the mean of many is a prediction. A state's shares are as the DFT code divides it among the atoms, and another division would give other shares.", "zero_of_the_shifts": "The blank only adds HfO₂ to HfO₂, which should shift nothing, yet its vacuum step lies 0.21 ± 0.05 V from that of the stack with no layer, for an unknown cause. So the zero of these shifts is unsure by about that much, and those from the blank were mostly more negative than the measured ones.", "threshold_shift_of_all_cells_V": {"mean": -0.477, "standard_error": 0.083, "cells": 128, "mean_from_the_stack_with_no_layer": -0.264}, "r2SCAN": {"vacuum_step_hafnia_less_silica_eV": -1.425, "slab_gap_eV": 3.635, "highest_filled_state_shares": {"Si": 0.01, "O": 0.95, "Hf": 0.04, "In": 0.0, "Li": 0.0}, "lowest_empty_state_shares": {"Si": 0.05, "O": 0.5, "Hf": 0.0, "In": 0.44, "Li": 0.0}, "threshold_shift_V": -0.79, "largest_force_left_eV_per_angstrom": 0.103, "dopants": {"In": {"effective_coordination_number": 3.5, "oxygen_bond_angstrom": 2.018, "share_of_its_oxygens_on_Si": 1.0, "share_of_its_oxygens_on_Hf": 0.0}, "Li": {"effective_coordination_number": 3.6, "oxygen_bond_angstrom": 2.044, "share_of_its_oxygens_on_Si": 1.0, "share_of_its_oxygens_on_Hf": 0.38}}, "Si_O_Si_bridges": 38, "oxygens_on_one_Si": 21, "O_O_bonds": 0}, "structure_from_the_learned_potentials": {"cell_angstrom": [10.5, 10.5, 28.0], "elements": "Si O Si Si Si O O Si O O Si O O O O O Si O Si O O O O Si O Si Si O O O O Si O O O Si Si Si O O O Si Si Si Si O Si O O O O O O Si O O Si O O O O O O O O O Si O O Si O O Hf Hf O O O O Hf O Hf O O O O O O O Hf O O O O Hf Hf O O O Hf Hf O O Hf Hf O O O Hf O O O O O O O Hf Hf O Hf O O O O O O O O Hf O Hf O Hf Hf O O Hf O Hf O Hf O Hf Hf O In Li O O O O Li In", "tags": "00010100000110000111010101100011010000111011011010101100001101001110101121222121112211121121222212212221221122112221221111221112121121122122111111111111", "positions_angstrom": [[4.517, 4.554, 6.438], [3.075, 4.313, 7.131], [4.161, 9.939, 6.455], [4.462, 6.397, 12.994], [8.043, 7.101, 6.52], [4.26, 0.635, 10.464], [4.951, 3.144, 5.781], [3.866, 0.668, 8.936], [1.1, 3.578, 8.798], [8.564, 9.489, 8.886], [5.426, 1.963, 6.798], [1.665, 0.285, 11.979], [0.116, 9.785, 13.84], [9.339, 2.092, 8.526], [1.422, 2.11, 6.69], [8.844, 5.83, 5.924], [1.598, 0.598, 7.271], [5.593, 2.788, 17.056], [2.588, 7.613, 15.022], [7.456, 8.657, 11.315], [9.036, 8.365, 6.582], [3.606, 6.512, 14.397], [6.899, 2.22, 7.364], [6.698, 4.039, 17.692], [2.257, 0.732, 8.75], [7.104, 8.242, 12.898], [8.807, 8.936, 10.408], [7.51, 6.721, 8.018], [4.508, 1.939, 8.152], [8.569, 0.456, 6.629], [0.1, 4.466, 15.506], [0.747, 7.321, 10.505], [5.689, 4.797, 7.545], [0.39, 4.485, 13.014], [2.621, 10.382, 6.236], [6.006, 6.187, 8.317], [9.541, 4.578, 6.64], [8.461, 1.982, 7.145], [1.872, 7.682, 9.394], [5.503, 6.249, 9.836], [9.705, 7.588, 10.101], [9.264, 9.726, 7.419], [4.773, 3.549, 13.79], [10.379, 3.531, 14.222], [1.624, 3.633, 7.245], [0.955, 8.193, 11.885], [0.527, 9.758, 12.24], [5.227, 0.574, 5.983], [3.748, 3.689, 15.029], [0.638, 4.596, 6.38], [0.988, 5.78, 10.961], [5.017, 7.252, 7.596], [3.442, 7.013, 11.914], [7.529, 2.981, 15.041], [9.304, 4.631, 8.273], [4.519, 5.859, 5.447], [5.155, 7.275, 5.97], [0.322, 10.137, 7.464], [5.222, 5.062, 17.584], [3.293, 9.051, 14.908], [6.736, 7.377, 5.586], [7.39, 5.457, 18.344], [4.384, 8.617, 5.548], [4.37, 9.854, 8.094], [6.724, 9.473, 13.925], [9.977, 3.592, 10.746], [0.812, 4.229, 11.474], [8.979, 3.137, 6.123], [8.806, 3.188, 14.075], [10.008, 3.449, 9.158], [2.159, 3.421, 11.369], [6.296, 3.682, 14.297], [3.716, 2.941, 21.033], [1.785, 6.74, 18.428], [8.959, 1.53, 20.548], [3.718, 1.569, 22.507], [1.969, 4.059, 20.731], [3.687, 0.043, 18.579], [0.217, 2.944, 21.028], [7.762, 3.805, 16.44], [5.433, 1.279, 18.369], [5.883, 7.173, 12.947], [5.465, 1.53, 20.547], [3.714, 6.829, 22.478], [9.82, 1.938, 16.693], [0.222, 7.919, 18.865], [7.311, 0.337, 17.92], [1.971, 9.316, 20.719], [5.669, 6.945, 18.331], [1.817, 10.411, 16.66], [7.217, 4.39, 22.552], [0.007, 5.466, 18.365], [3.713, 4.387, 22.553], [0.22, 8.199, 20.999], [5.465, 5.537, 22.117], [8.965, 4.056, 20.736], [9.702, 9.974, 11.291], [3.722, 9.625, 22.537], [8.97, 0.274, 22.125], [9.734, 8.061, 14.863], [5.464, 4.057, 20.741], [0.219, 4.389, 22.546], [7.219, 8.196, 21.003], [3.717, 3.671, 16.981], [0.216, 6.829, 22.471], [5.462, 6.784, 20.525], [3.758, 2.608, 18.865], [8.967, 6.806, 18.365], [5.474, 9.314, 20.722], [1.969, 6.789, 20.521], [1.086, 7.312, 14.491], [0.684, 2.118, 14.283], [7.214, 1.571, 22.509], [0.221, 9.627, 22.537], [0.219, 1.57, 22.498], [9.108, 1.23, 18.463], [3.721, 8.196, 21.001], [7.214, 6.829, 22.48], [0.312, 0.603, 15.506], [2.305, 4.961, 17.608], [7.215, 1.374, 15.111], [7.142, 2.871, 18.882], [8.961, 6.785, 20.522], [7.223, 9.626, 22.542], [7.3, 7.982, 18.909], [1.998, 2.476, 16.968], [0.142, 0.12, 18.698], [1.968, 5.537, 22.11], [9.114, 9.825, 15.843], [7.214, 2.943, 21.034], [0.162, 2.692, 18.967], [6.965, 10.078, 15.946], [8.966, 5.537, 22.112], [3.738, 7.739, 18.792], [5.588, 8.27, 16.807], [5.472, 0.275, 22.126], [1.972, 1.533, 20.546], [0.495, 3.841, 17.299], [8.969, 9.314, 20.72], [1.972, 0.275, 22.123], [8.476, 7.579, 13.47], [1.914, 1.08, 18.463], [3.745, 9.299, 16.895], [5.108, 0.278, 16.496], [3.751, 7.228, 9.927], [5.997, 0.816, 13.458], [4.61, 2.103, 13.071], [9.028, 7.19, 16.448], [4.612, 4.804, 12.765], [2.434, 7.537, 16.664], [1.595, 6.5, 12.826], [3.072, 1.669, 11.779]]}, "structure_after_r2SCAN": {"cell_angstrom": [10.5, 10.5, 28.0], "elements": "Si O Si Si Si O O Si O O Si O O O O O Si O Si O O O O Si O Si Si O O O O Si O O O Si Si Si O O O Si Si Si Si O Si O O O O O O Si O O Si O O O O O O O O O Si O O Si O O Hf Hf O O O O Hf O Hf O O O O O O O Hf O O O O Hf Hf O O O Hf Hf O O Hf Hf O O O Hf O O O O O O O Hf Hf O Hf O O O O O O O O Hf O Hf O Hf Hf O O Hf O Hf O Hf O Hf Hf O In Li O O O O Li In", "tags": "00010100000110000111010101100011010000111011011010101100001101001110101121222121112211121121222212212221221122112221221111221112121121122122111111111111", "positions_angstrom": [[4.517, 4.554, 6.438], [3.075, 4.313, 7.131], [4.161, 9.939, 6.455], [4.737, 6.344, 13.021], [8.043, 7.101, 6.52], [4.322, 0.622, 10.444], [4.951, 3.144, 5.781], [3.866, 0.668, 8.936], [1.1, 3.578, 8.798], [8.564, 9.489, 8.886], [5.426, 1.963, 6.798], [1.875, 0.239, 11.901], [0.382, 9.77, 13.808], [9.339, 2.092, 8.526], [1.422, 2.11, 6.69], [8.844, 5.83, 5.924], [1.598, 0.598, 7.271], [6.017, 2.724, 17.096], [2.945, 7.573, 15.052], [7.646, 8.666, 11.371], [9.036, 8.365, 6.582], [3.951, 6.448, 14.46], [6.899, 2.22, 7.364], [7.128, 3.989, 17.709], [2.257, 0.732, 8.75], [7.367, 8.207, 12.948], [8.935, 8.95, 10.395], [7.51, 6.721, 8.018], [4.508, 1.939, 8.152], [8.569, 0.456, 6.629], [0.524, 4.383, 15.518], [0.845, 7.298, 10.48], [5.689, 4.797, 7.545], [0.664, 4.437, 12.997], [2.621, 10.382, 6.236], [6.006, 6.187, 8.317], [9.541, 4.578, 6.64], [8.461, 1.982, 7.145], [1.975, 7.667, 9.378], [5.552, 6.249, 9.847], [9.816, 7.598, 10.065], [9.264, 9.726, 7.419], [5.118, 3.495, 13.778], [10.759, 3.464, 14.23], [1.624, 3.633, 7.245], [1.099, 8.151, 11.864], [0.722, 9.737, 12.192], [5.227, 0.574, 5.983], [4.176, 3.665, 15.074], [0.638, 4.596, 6.38], [1.106, 5.758, 10.92], [5.017, 7.252, 7.596], [3.646, 6.952, 11.995], [7.89, 2.901, 15.035], [9.304, 4.631, 8.273], [4.519, 5.859, 5.447], [5.155, 7.275, 5.97], [0.322, 10.137, 7.464], [5.66, 4.998, 17.643], [3.682, 8.998, 14.948], [6.736, 7.377, 5.586], [7.84, 5.416, 18.336], [4.384, 8.617, 5.548], [4.37, 9.854, 8.094], [7.023, 9.423, 13.998], [10.056, 3.599, 10.754], [0.95, 4.199, 11.418], [8.979, 3.137, 6.123], [9.198, 3.074, 14.106], [10.008, 3.449, 9.158], [2.294, 3.384, 11.253], [6.674, 3.548, 14.207], [4.165, 2.884, 21.061], [2.217, 6.678, 18.461], [9.408, 1.473, 20.576], [4.167, 1.512, 22.536], [2.418, 4.002, 20.759], [4.092, -0.018, 18.614], [0.666, 2.887, 21.057], [8.125, 3.771, 16.404], [5.848, 1.217, 18.405], [6.142, 7.144, 12.963], [5.914, 1.473, 20.575], [4.163, 6.772, 22.507], [10.265, 1.867, 16.721], [0.662, 7.865, 18.894], [7.731, 0.288, 17.969], [2.42, 9.259, 20.747], [6.118, 6.887, 18.361], [2.204, 10.368, 16.678], [7.666, 4.332, 22.58], [0.435, 5.427, 18.346], [4.162, 4.33, 22.582], [0.669, 8.142, 21.028], [5.914, 5.48, 22.145], [9.414, 3.999, 20.765], [9.894, 9.968, 11.243], [4.172, 9.568, 22.566], [9.419, 0.217, 22.153], [10.065, 8.032, 14.847], [5.914, 4.0, 20.77], [0.668, 4.332, 22.574], [7.668, 8.139, 21.032], [4.149, 3.616, 17.024], [0.665, 6.772, 22.499], [5.911, 6.727, 20.553], [4.194, 2.551, 18.901], [9.413, 6.779, 18.375], [5.923, 9.256, 20.75], [2.418, 6.732, 20.549], [1.441, 7.322, 14.504], [1.101, 2.067, 14.273], [7.663, 1.514, 22.537], [0.67, 9.57, 22.566], [0.668, 1.513, 22.527], [9.545, 1.172, 18.497], [4.17, 8.139, 21.029], [7.663, 6.772, 22.508], [0.71, 0.552, 15.504], [2.744, 4.902, 17.656], [7.582, 1.304, 15.16], [7.598, 2.844, 18.902], [9.41, 6.728, 20.55], [7.672, 9.569, 22.571], [7.74, 7.931, 18.936], [2.45, 2.421, 16.989], [0.567, 0.064, 18.759], [2.417, 5.48, 22.138], [9.502, 9.778, 15.87], [7.663, 2.886, 21.063], [0.606, 2.641, 18.982], [7.361, 10.01, 16.01], [9.415, 5.48, 22.14], [4.176, 7.683, 18.806], [6.015, 8.226, 16.846], [5.921, 0.218, 22.154], [2.422, 1.476, 20.574], [0.95, 3.788, 17.315], [9.418, 9.257, 20.748], [2.421, 0.218, 22.152], [8.756, 7.547, 13.491], [2.328, 1.025, 18.487], [4.151, 9.236, 16.936], [5.51, 0.225, 16.549], [3.812, 7.219, 9.993], [6.236, 0.758, 13.557], [4.844, 2.062, 13.063], [9.419, 7.161, 16.454], [4.929, 4.758, 12.771], [2.818, 7.479, 16.692], [1.83, 6.491, 12.798], [3.243, 1.689, 11.818]]}, "run_times": ["melt and quench of 2 cells with the learned potential PET-MAD, 64 runs (152 atoms): 3,425 to 6,943 s each on 4 vCPUs (AMD EPYC, Intel Xeon).", "r²SCAN relaxation, 128 runs (152 atoms): 103 to 882 s each on 16 vCPUs (AMD EPYC, Intel Xeon).", "HSE06 single point, 4 runs (152 atoms): 341 to 690 s each on 16 vCPUs (AMD EPYC, Intel Xeon)."]}